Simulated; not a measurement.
{"formula": "Ti3SiC2", "space_group": "P6_3/mmc", "property": "relaxed structure and ground state", "method": {"name": "r²SCAN0", "program": "dft", "in_general": "The crystal is relaxed with density functional theory in a plane-wave PAW code, using r²SCAN0, a hybrid of r²SCAN with a quarter of exact exchange, with spin. DFT starts from a learned potential's guess (PET-MAD or PET-OMat) where that lies near the starting structure, and from the starting structure too where the guess goes far. A few collinear magnetic orders are tried wherever a moment survives, and the relaxation keeps the starting symmetry unless such an order lowers it. All this is at 0 K, for perfectly ordered crystals, without zero-point energy, spin–orbit coupling, a Hubbard U or long-range dispersion forces. Here r²SCAN relaxes each crystal first and searches its magnetic orders. r²SCAN0 then relaxes it again on a coarser k-mesh, and its energy is corrected to the usual mesh by the change that r²SCAN shows between the two. In HSE06, where we tested it, that leaves an error of about 2 meV per atom in an insulator, and up to 20 in a metal. Where both functionals give a crystal no moments and a gap of over 0.15 eV, and r²SCAN shows that the coarser mesh displaces its structure, that is corrected in the same way."}, "notes": ["r²SCAN0 began from r²SCAN's result, and ran on a coarser k-mesh. Its energy is corrected to the usual mesh by the change that r²SCAN shows between the two, which in a metal leaves it uncertain by 5 to 20 meV per atom."], "values": {"volume_Å3_per_atom": 11.75, "density_g_per_cm3": 4.61, "formation_energy_eV_per_atom": -0.963, "band_gap_eV": 0.0, "magnetic_order": "ferromagnetic", "net_spin_moment_μB_per_formula_unit": 0.44, "largest_atomic_spin_moment_μB": 0.11}, "structure": {"cell": {"a": 3.046, "c": 17.549}, "sites": [["Ti", "2a", 0, 0, 0], ["Ti", "4f", "1/3", "2/3", 0.136], ["Si", "2b", 0, 0, 0.25], ["C", "4f", "1/3", "2/3", 0.5726]], "relaxed_in": "r²SCAN0", "starting_structure": "a measured one from the Crystallography Open Database", "before_relaxation": {"space_group": "P6_3/mmc", "cell": {"a": 3.058, "c": 17.623}, "sites": [["Ti", "2a", 0, 0, 0], ["Ti", "4f", "1/3", "2/3", 0.1355], ["Si", "2b", 0, 0, 0.25], ["C", "4f", "1/3", "2/3", 0.5722]]}}, "measured": ["Measured at an unlisted temperature: a = 3.058 Å and c = 17.623 Å (Kisi et al., Journal of Physics and Chemistry of Solids, 1998; COD 9009647). The relaxed volume is 1.2% smaller. In the measured cell, the relaxed fractional coordinates put every atom within 0.01 Å of its measured place."], "notes_on_the_results": {"notes": ["Relaxed Ti₃SiC₂: space group P6_3/mmc, 12 atoms in the primitive cell, 11.75 Å³ per atom, 4.61 g/cm³", "Neighbours: Ti1 has 6 C at 2.17 Å and 12 Ti (6 at 2.96 and 6 at 3.05 Å) [TiC₆ octahedron]. Ti2 has 3 C at 2.08 Å, 3 Si at 2.66 Å and 9 Ti (3 at 2.96 and 6 at 3.05 Å). Si has 6 Ti at 2.66 Å. C has 6 Ti (3 at 2.08 and 3 at 2.17 Å) [CTi₆ octahedron]. The shortest Si–Si distance is 3.05 Å.", "Formation energy: −0.963 eV per atom, from ω-Ti (space group P6/mmm, ferrimagnetic in the lowest state that our search found in r²SCAN0, unlike the real metal; r²SCAN0 puts this form 99 meV per atom lower than hcp Ti), Si (space group Fd-3m) and graphite (space group P6_3/mmc).", "Magnetism: ferromagnetic, with a net moment of 0.44 μB per formula unit (μ₀M = 0.072 T). The moments within atomic spheres, whose radii are about 0.4 of each atom's shortest bond and so grow with it, are Ti2 0.11 μB. r²SCAN gives smaller moments or none. These came from a start with parallel high spins in r²SCAN0. Opposed spins of that size weren't tried, so they may lie lower.", "r²SCAN had relaxed the crystal to 12.01 Å³ per atom.", "Band gap (r²SCAN0): none, so it is a metal."]}, "run_times": {"this_calculation": ["r²SCAN single point, 9 runs (12 atoms): from 5 s (288 k-points, light settings) to 25 s (288 k-points, spin-polarised, light settings) on 4 vCPUs, summing to 1.8 min.", "r²SCAN single point, 2 runs (12 atoms, 768 k-points, spin-polarised): 11 to 13 s each on 16 vCPUs.", "r²SCAN relaxation (12 atoms, 432 k-points, 6 steps): 11 s on 16 vCPUs (Intel Xeon).", "r²SCAN0 single point, 3 runs (12 atoms, 128 k-points): from 42 s to 2.2 min (spin-polarised) on 16 vCPUs, summing to 4.5 min.", "r²SCAN0 relaxation, 2 runs (12 atoms, 128 k-points, 6 steps): 2.3 min and 4.6 min (spin-polarised) on 16 vCPUs (AMD EPYC).", "Together these used 3.3 vCPU-hours."]}}